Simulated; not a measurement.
{"formula": "Rb3ScCl6", "space_group": "Fm-3m", "property": "Bader charges", "method": {"name": "r²SCAN+rVV10, with Bader's analysis of the density", "program": "our DFT code", "known_error": "In our tests on over 100 crystals, our DFT code's and VASP's mean charges of an element differed by 0.01 e in the median, and by about 0.3 e at most, in perchlorates, where our DFT code's match a calculation with all the electrons."}, "notes": ["Sites are numbered by element in the order of the structure's list, and are given only where an element's atoms differ by 0.05 e or more.", "A Bader charge is not an oxidation state: in a salt it's usually smaller, and in an alloy it also counts how the atoms share the space.", "Our own script averages the atoms' charges, and gives any maximum of the density on a bond between two like atoms of a non-metal or metalloid to those atoms.", "The remaining notes are on the crystal's structure and ground state.", "A real form can lie above another if it is made at high pressure or temperature. DFT can also misrank two forms, as r²SCAN puts rutile above anatase, and hcp Co above bcc.", "The gap of a halide in r²SCAN+rVV10 is typically 25 to 35% too narrow, by our tests."], "caution": "The crystal's structure or ground state is in some doubt; see the notes after the results.", "values": {"mean_charges_e": {"Rb": 0.89, "Sc": 2.02, "Cl": -0.78}, "charges_of_unlike_sites_e": {"Rb1": 0.84, "Rb2": 0.92}, "mean_basin_volumes_Å3": {"Rb": 31.0, "Sc": 9.4, "Cl": 37.1}}, "structure": {"cell": {"a": 10.97}, "sites": [["Rb", "4a", 0, 0, 0], ["Rb", "8c", 0.25, 0.25, 0.25], ["Sc", "4b", 0.5, 0.5, 0.5], ["Cl", "24e", 0.2748, 0, 0]], "relaxed_in": "r²SCAN+rVV10", "starting_structure": "a measured one from the Crystallography Open Database"}, "ground_state": {"method": "r²SCAN+rVV10", "program": "our DFT code", "energy_above_hull_meV_per_atom": 77, "magnetic_order": "none"}, "notes_on_the_results": {"notes": ["The remaining notes are on the crystal's structure and ground state.", "Its volume ends 8% larger than in the measured structure from which it began, which is beyond the usual error.", "The crystal lies 77 meV per atom above another structure of this formula, one built by analogy with a form of K₃ScCl₆, in space group P2_1/c."]}, "run_times": {"this_property": ["Our DFT code, r²SCAN+rVV10 single point with Bader charges (10 atoms, 5×5×5 k-mesh): 14 s on 4 vCPUs (AMD EPYC)."]}}